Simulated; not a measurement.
{"formula": "Au12Zn3Al", "space_group": "P4/mmm", "property": "relaxed structure and formation energy", "method": {"name": "r²SCAN", "program": "dft", "known_error": "On alloys and other crystals with few anions or none in our tests, it missed measured formation enthalpies by 0.05 eV per atom and volumes by 1.5% on average. Its competing phases and elements may have used any of our builds. Put on one zero, their energies agreed within 0.13 meV per atom in nine of ten, but about one magnetic run in fifty ended in another state."}, "notes": ["A learned potential took the relaxation's first steps, and DFT finished it. No distortion of lower symmetry was looked for, except any that an order of spins or orbitals brings, so the crystal may be unstable against one.", "The values with spin–orbit coupling rest on a further run, with no atom moved. All the others leave it out.", "The hull is built from a list of measured and predicted phases of these elements, in the same method. Most of those were relaxed by a learned potential and then loosely by DFT, which in a few left the potential's cell as it was.", "In our tests the cohesive energies of 22 transition metals missed by 0.4 eV per atom on average, and a compound carries its elements' errors in proportion.", "The states at the Fermi level are averaged over about 0.1 eV.", "A label such as Au1 counts that element's sites, in the structure's order.", "The formation energy is relative to fcc Au, hcp Zn and fcc Al.", "Our list of phases has no other structure of this formula, so none was compared."], "values": {"formation_energy_eV_per_atom": -0.133, "energy_above_hull_meV_per_atom": 43, "cohesive_energy_eV_per_atom": 3.2, "band_gap_eV": 0.0, "states_at_fermi_level_per_eV_per_atom": 0.32, "unenhanced_sommerfeld_coefficient_mJ_per_K2_per_mol_of_atoms": 0.74, "density_g_per_cm3": 16.07, "volume_Å3_per_atom": 16.7, "magnetic_order": "none", "formation_energy_with_spin_orbit_eV_per_atom": -0.142, "band_gap_with_spin_orbit_eV": 0.0, "states_at_fermi_level_with_spin_orbit_per_eV_per_atom": 0.31, "dimensions_of_bonding": 3, "is_polar": false, "nearest_neighbours_Å": {"Au–Al": 2.85, "Au–Au": 2.85, "Au–Zn": 2.85}, "neighbours": {"Au1 and Au3": "8 Au at 2.86 to 2.87 Å and 4 Zn at 2.89 Å [cuboctahedron]", "Au2": "8 Au at 2.85 Å and 4 Al at 2.89 Å [cuboctahedron]", "Au4": "4 Zn (2 at 2.85 and 2 at 2.86 Å) and 8 Au (4 at 2.86 and 4 at 2.89 Å) [cuboctahedron]", "Au5": "8 Au (2 at 2.85, 2 at 2.87 and 4 at 2.89 Å), 2 Al at 2.85 Å and 2 Zn at 2.88 Å [cuboctahedron]", "Zn1 and Zn2": "12 Au at 2.85 to 2.89 Å [cuboctahedron]", "Al": "12 Au (8 at 2.85 and 4 at 2.89 Å) [cuboctahedron]"}, "shortest_distances_of_other_pairs_Å": {"Zn–Zn": 4.0}, "lowest_mixture_of_other_formulas": [{"formula": "Au3Zn", "space_group": "Cmce", "share_of_atoms": 0.75, "formation_energy_eV_per_atom": -0.149, "structure_is_from": "the Materials Project"}, {"formula": "Au8Al3", "space_group": "R-3c", "share_of_atoms": 0.172, "formation_energy_eV_per_atom": -0.274, "structure_is_from": "the Materials Project"}, {"formula": "Au4Al", "space_group": "P2_13", "share_of_atoms": 0.078, "formation_energy_eV_per_atom": -0.212, "structure_is_from": "the Materials Project"}], "energy_above_that_mixture_meV_per_atom": 43}, "structure": {"cell": {"a": 4.08, "c": 16.05}, "sites": [["Au", "1a", 0, 0, 0], ["Au", "1b", 0, 0, 0.5], ["Au", "2g", 0, 0, 0.2497], ["Au", "4i", 0, 0.5, 0.1247], ["Au", "4i", 0, 0.5, 0.3756], ["Zn", "1c", 0.5, 0.5, 0], ["Zn", "2h", 0.5, 0.5, 0.2491], ["Al", "1d", 0.5, 0.5, 0.5]], "relaxed_in": "r²SCAN", "before_relaxation": {"source": "a calculated one from the Alexandria database", "space_group": "P4/mmm", "cell": {"a": 4.054, "c": 16.814}, "sites": [["Au", "1a", 0, 0, 0], ["Au", "1b", 0, 0, 0.5], ["Au", "2g", 0, 0, 0.25], ["Au", "4i", 0, 0.5, 0.125], ["Au", "4i", 0, 0.5, 0.3761], ["Zn", "1c", 0.5, 0.5, 0], ["Zn", "2h", 0.5, 0.5, 0.2494], ["Al", "1d", 0.5, 0.5, 0.5]]}}, "notes_on_the_results": {"notes": ["No lower state came from starting with parallel spins."]}, "run_times": {"relaxation_and_ground_state": ["The learned potential PET-MAD, first guess at the structure, which DFT may not use (16 atoms): 15 s on 4 vCPUs (Intel Xeon).", "r²SCAN single point, 4 runs (16 atoms): from 21 s (144 k-points, light settings) to 38 s (144 k-points, spin-polarised, light settings) on 4 vCPUs (Intel Xeon), summing to 2.0 min.", "r²SCAN single point (16 atoms, 768 k-points): 28 s on 16 vCPUs (Intel Xeon).", "r²SCAN relaxation (16 atoms, 243 k-points, 5 steps): 28 s on 16 vCPUs (Intel Xeon).", "r²SCAN single point with band energies (16 atoms, 196 k-points, bands at 103 k-points): 25 s on 16 vCPUs (Intel Xeon).", "r²SCAN single point with density of states (16 atoms, 98 k-points, 784-point k-mesh for the density of states): 19 s on 16 vCPUs (Intel Xeon).", "r²SCAN+SOC single point with density of states (16 atoms, 98 k-points, 784-point k-mesh for the density of states): 72 s on 16 vCPUs (Intel Xeon).", "Together these used 55 vCPU-minutes."]}}